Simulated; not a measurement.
{"material": "Pmn2₁ WTe₂(001) on Pmmn Cu₃Al(021)", "family": "joints between two conductors", "design": {"substrate": "Cu3Al", "film": "WTe2", "fit": 1}, "method": "One abrupt interface between two stoichiometric slabs in vacuum, at 0 K, with the film strained to the substrate. Indices are on the axes of each space group's standard setting. Each crystal was relaxed beforehand in r²SCAN+rVV10 in VASP. The learned potential PET-MAD ranked its faces and endings, and with D3 chose the arrangement, and but for magnetic metals and some other magnets set the film's thinning and inner displacements and each slab's far face, which DFT holds as they are. r²SCAN+rVV10 in our DFT code (PAW, 480 eV, dipole correction) relaxed up to 6 Å on each side of the interface, and the same atoms of each slab alone, for up to three pairs of endings. The values are those of the pair with the highest work of separation less the cost of its two cuts, which is the potential's less what the bare slabs gain in DFT.", "check_against_measurements": {"summary": "The works were compared with published values for 30 pairs. The 6 pairs of solid elements, whose values rest on estimated surface energies, were 0.27 J/m² off (root mean square), but the 24 of a metal on a carbide, nitride or boride, mostly measured as liquid drops and then raised by 28% (the median by which the solid metals' calculated surface energies exceed their liquids' measured surface tensions), were 1.3 J/m² too high on average, and their differences hardly beat predicting none (1.15 against 1.26 J/m²). The work functions of 41 faces, nearly all of elements, were 0.31 eV off, and 0.11 eV too low on average. Works between other compounds, and the distance, are unchecked. About a fifth of the library was added after this comparison: most of its magnets, ordered alloys and semimetals, every crystal of over 24 atoms, and those with Pr, Nd or a noble gas.", "properties": {"work of separation": {"bar": "missed, with an error in a change of 1.18 J/m², against a bar of 0.45 and 1.44 for predicting no change", "least_change_taken_as_resolved": "1.45 J/m²"}, "contact potential": {"bar": "missed, with an error in a change of 0.41 eV, against a bar of 0.30 and 0.82 for predicting no change", "least_change_taken_as_resolved": "0.45 eV"}}}, "warnings": ["Nothing tests how far the two crystals would react in time, or whether this interface could be grown. Other faces, endings or oxygen contents can give very different values."], "caution": "Some of these results are doubtful; see the notes after them.", "substrate": {"formula": "Cu3Al", "space_group": "Pmmn", "lattice_lengths_A": [4.175, 5.096, 4.498], "face": "(021)", "cells_in_the_ending": 1, "outer_planes_before_relaxing": "Cu₃Al, Cu₃Al at 0.7 Å, Cu₃Al at 2.2 Å, Cu₃Al at 2.9 Å", "on_the_relaxed_bare_face": "each element's outermost atom lies at a depth of 0.0 Å for Al and 0.0 Å for Cu", "bare_work_function_eV": 4.75}, "film": {"formula": "WTe2", "space_group": "Pmn2_1", "lattice_lengths_A": [3.497, 6.279, 14.387], "face": "(001)", "cells_in_the_ending": 1, "outer_planes_before_relaxing": "Te, Te at 0.6 Å, W₂ at 2.1 Å", "on_the_relaxed_bare_face": "each element's outermost atom lies at a depth of 0.0 Å for Te and 2.0 Å for W", "note": "The lattice lengths are the unstrained crystal's, and the bare levels the strained film's.", "bare_work_function_eV": 4.56}, "fit": "6 cells of WTe₂(001) on 3 of Cu₃Al(021), with [100] along [01-2], in 129.5 Å² and 216 atoms; the film is strained by −0.3% and −1.4% in the plane and +1.5% along its normal", "values": {"work_of_separation_J_per_m2": 0.6, "shortest_distance_across_A": 2.47, "contact_potential_eV": -0.19}, "standard_errors": {}, "definitions": {"work_of_separation_J_per_m2": "The energy to part the interface into two relaxed slabs, with the film still strained.", "shortest_distance_across_A": "The shortest distance between an atom of the substrate and one of the film.", "contact_potential_eV": "The film's work function less the substrate's, on the bare faces that join."}, "search": ["the learned potential PET-MAD, with D3's dispersion, relaxed 32 placings, and has a work of separation of 1.05 J/m² for this one", "Cu₃Al ends, before relaxing and in one cell of its face, in Cu₃Al, Cu₃Al at 0.7 Å, Cu₃Al at 2.2 Å, Cu₃Al at 2.9 Å", "WTe₂ ends, before relaxing and in one cell of its face, in Te, Te at 0.6 Å, W₂ at 2.1 Å"], "other_endings": [], "bonding": "shortest distance across 2.47 Å (Te–Cu, the film's atom first); contacts within 1.17 times their covalent radii and 0.7 Å of both atoms' shortest: Te–Cu 9.3 per nm² at 2.47–3.15 Å, Te–Al 1.5 per nm² at 2.81–2.99 Å", "structure": {"cell_A": [[0.0, 10.339, 0.0], [-12.525, 0.0, 0.0], [0.0, 0.0, 38.4]], "symbols": "Cu Cu Al Cu Cu Al Cu Cu Cu Cu Al Cu Cu Al Cu Cu Cu Cu Al Cu Cu Al Cu Cu Cu Cu Al Cu Cu Al Cu Cu Cu Cu Al Cu Cu Al Cu Cu Cu Cu Al Cu Cu Al Cu Cu Cu Cu Al Cu Cu Al Cu Cu Cu Cu Al Cu Cu Al Cu Cu Cu Cu Al Cu Cu Al Cu Cu Cu Cu Al Cu Cu Al Cu Cu Cu Cu Al Cu Cu Al Cu Cu Cu Cu Al Cu Cu Al Cu Cu Cu Cu Al Cu Cu Al Cu Cu Cu Cu Al Cu Cu Al Cu Cu Cu Cu Al Cu Cu Al Cu Cu Cu Cu Al Cu Cu Al Cu Cu Cu Cu Al Cu Cu Al Cu Cu Cu Cu Al Cu Cu Al Cu Cu Te Te W W Te Te Te Te W W Te Te Te Te W W Te Te Te Te W W Te Te Te Te W W Te Te Te Te W W Te Te Te Te W W Te Te Te Te W W Te Te Te Te W W Te Te Te Te W W Te Te Te Te W W Te Te Te Te W W Te Te", "substrate_atoms": 144, "positions_from_the_learned_potential_A": [[-8.35, 3.38, 6.63], [-8.35, 5.96, 6.65], [-8.35, 8.54, 6.59], [-8.35, 0.77, 6.67], [-6.26, 9.83, 7.21], [-6.27, 2.07, 7.12], [-6.26, 4.67, 7.23], [-6.26, 7.24, 7.21], [-8.35, 9.83, 8.79], [-8.35, 2.07, 8.79], [-8.35, 4.67, 8.75], [-8.35, 7.25, 8.79], [-6.26, 5.96, 9.46], [-6.26, 8.54, 9.45], [-6.26, 0.8, 9.45], [-6.26, 3.35, 9.44], [-8.35, 5.95, 10.95], [-8.35, 8.54, 10.96], [-8.35, 0.79, 10.96], [-8.35, 3.37, 10.95], [-6.26, 2.1, 11.65], [-6.26, 4.68, 11.65], [-6.26, 7.27, 11.65], [-6.26, 9.84, 11.66], [-8.35, 2.05, 13.14], [-8.35, 4.62, 13.15], [-8.35, 7.2, 13.15], [-8.35, 9.79, 13.16], [-6.26, 8.52, 13.83], [-6.26, 0.74, 13.8], [-6.26, 3.35, 13.81], [-6.26, 5.95, 13.82], [-8.36, 8.52, 15.33], [-8.36, 0.76, 15.32], [-8.37, 3.36, 15.34], [-8.37, 5.93, 15.35], [-6.27, 4.66, 15.92], [-6.25, 7.23, 16.01], [-6.26, 9.8, 15.98], [-6.27, 2.03, 15.92], [-8.35, 4.63, 17.54], [-8.35, 7.24, 17.55], [-8.35, 9.82, 17.53], [-8.35, 2.06, 17.53], [-6.26, 0.77, 18.03], [-6.22, 3.34, 17.96], [-6.26, 5.94, 18.04], [-6.27, 8.54, 18.1], [-4.18, 3.38, 6.63], [-4.18, 5.96, 6.65], [-4.18, 8.54, 6.59], [-4.18, 0.77, 6.67], [-2.09, 9.83, 7.21], [-2.09, 2.07, 7.12], [-2.09, 4.67, 7.23], [-2.09, 7.24, 7.21], [-4.18, 9.83, 8.79], [-4.18, 2.07, 8.79], [-4.18, 4.67, 8.75], [-4.18, 7.25, 8.79], [-2.09, 5.96, 9.46], [-2.09, 8.54, 9.45], [-2.09, 0.8, 9.45], [-2.09, 3.35, 9.44], [-4.18, 5.95, 10.95], [-4.17, 8.54, 10.96], [-4.18, 0.79, 10.96], [-4.18, 3.37, 10.95], [-2.09, 2.1, 11.65], [-2.09, 4.68, 11.65], [-2.09, 7.27, 11.65], [-2.09, 9.84, 11.66], [-4.18, 2.05, 13.14], [-4.18, 4.62, 13.15], [-4.18, 7.2, 13.15], [-4.18, 9.79, 13.16], [-2.08, 8.51, 13.87], [-2.08, 0.76, 13.87], [-2.08, 3.35, 13.88], [-2.08, 5.93, 13.89], [-4.15, 8.52, 15.34], [-4.16, 0.74, 15.32], [-4.16, 3.35, 15.34], [-4.16, 5.94, 15.33], [-2.07, 4.64, 16.12], [-2.08, 7.21, 16.12], [-2.09, 9.82, 16.07], [-2.07, 2.05, 16.11], [-4.19, 4.67, 17.52], [-4.17, 7.25, 17.59], [-4.17, 9.82, 17.61], [-4.18, 2.02, 17.51], [-2.11, 0.76, 18.27], [-2.26, 3.34, 18.29], [-2.17, 5.94, 18.32], [-2.08, 8.54, 18.23], [-0.0, 3.38, 6.63], [-0.0, 5.96, 6.65], [-0.0, 8.54, 6.59], [-0.0, 0.77, 6.67], [-10.44, 9.83, 7.21], [-10.44, 2.07, 7.12], [-10.44, 4.67, 7.23], [-10.44, 7.24, 7.21], [-12.53, 9.83, 8.79], [-0.0, 2.07, 8.79], [-0.0, 4.67, 8.75], [-0.0, 7.25, 8.79], [-10.44, 5.96, 9.46], [-10.44, 8.54, 9.45], [-10.44, 0.8, 9.45], [-10.44, 3.35, 9.44], [-12.53, 5.95, 10.95], [-12.52, 8.54, 10.96], [-0.0, 0.79, 10.96], [-0.0, 3.37, 10.95], [-10.44, 2.1, 11.65], [-10.44, 4.68, 11.65], [-10.44, 7.27, 11.65], [-10.44, 9.84, 11.66], [0.0, 2.05, 13.14], [0.0, 4.62, 13.15], [0.0, 7.2, 13.15], [0.0, 9.79, 13.16], [-10.44, 8.51, 13.87], [-10.44, 0.77, 13.86], [-10.45, 3.36, 13.9], [-10.45, 5.93, 13.89], [-0.01, 8.51, 15.36], [-0.0, 0.78, 15.35], [-0.0, 3.36, 15.39], [-0.0, 5.91, 15.39], [-10.45, 4.65, 16.14], [-10.45, 7.23, 16.12], [-10.44, 9.81, 16.04], [-10.45, 2.04, 16.13], [-12.51, 4.62, 17.67], [-12.51, 7.21, 17.59], [-12.5, 9.85, 17.51], [-12.51, 2.09, 17.67], [-10.39, 0.73, 18.26], [-10.34, 3.34, 18.34], [-10.36, 5.96, 18.3], [-10.42, 8.55, 18.27], [-10.5, 1.46, 31.81], [-7.38, 3.18, 31.21], [-9.85, 3.19, 29.82], [-12.08, 1.46, 29.61], [-8.29, 1.47, 28.24], [-11.44, 3.19, 27.62], [-7.74, 3.19, 24.4], [-10.82, 1.41, 23.91], [-8.36, 1.33, 22.5], [-6.04, 3.22, 22.32], [-9.85, 3.2, 21.08], [-6.71, 1.45, 20.42], [-4.23, 1.46, 31.81], [-1.12, 3.18, 31.21], [-3.59, 3.19, 29.82], [-5.82, 1.46, 29.61], [-2.03, 1.47, 28.24], [-5.18, 3.19, 27.62], [-1.35, 3.23, 24.58], [-4.49, 1.55, 24.0], [-2.02, 1.56, 22.59], [-12.3, 3.28, 22.39], [-3.53, 3.21, 21.0], [-0.38, 1.47, 20.44], [-10.5, 8.36, 31.81], [-7.38, 10.08, 31.21], [-9.85, 10.08, 29.82], [-12.08, 8.36, 29.61], [-8.29, 8.36, 28.24], [-11.44, 10.08, 27.62], [-7.66, 10.07, 24.54], [-10.77, 8.35, 23.94], [-8.32, 8.36, 22.53], [-5.98, 10.21, 22.43], [-9.89, 10.04, 20.91], [-6.55, 8.37, 20.57], [-4.23, 8.36, 31.81], [-1.12, 10.08, 31.21], [-3.59, 10.08, 29.82], [-5.82, 8.36, 29.61], [-2.03, 8.36, 28.24], [-5.18, 10.08, 27.62], [-1.44, 10.06, 24.48], [-4.52, 8.33, 23.93], [-2.06, 8.27, 22.51], [-12.33, 9.97, 22.33], [-3.52, 10.13, 21.03], [-0.45, 8.33, 20.3], [-10.5, 4.91, 31.81], [-7.38, 6.63, 31.21], [-9.85, 6.63, 29.82], [-12.08, 4.91, 29.61], [-8.29, 4.92, 28.24], [-11.44, 6.63, 27.62], [-7.63, 6.66, 24.53], [-10.77, 4.98, 23.98], [-8.35, 5.05, 22.51], [-5.99, 6.49, 22.39], [-9.87, 6.66, 20.9], [-6.76, 4.93, 20.36], [-4.23, 4.91, 31.81], [-1.12, 6.63, 31.21], [-3.59, 6.63, 29.82], [-5.82, 4.91, 29.61], [-2.03, 4.92, 28.24], [-5.18, 6.63, 27.62], [-1.38, 6.64, 24.54], [-4.49, 4.87, 23.99], [-2.03, 4.92, 22.56], [-12.3, 6.66, 22.33], [-3.55, 6.58, 20.9], [-0.4, 4.93, 20.35]], "relaxed_positions_A": [[-8.35, 3.38, 6.63], [-8.35, 5.96, 6.65], [-8.35, 8.54, 6.59], [-8.35, 0.77, 6.67], [-6.26, 9.83, 7.21], [-6.27, 2.07, 7.12], [-6.26, 4.67, 7.23], [-6.26, 7.24, 7.21], [-8.35, 9.83, 8.79], [-8.35, 2.07, 8.79], [-8.35, 4.67, 8.75], [-8.35, 7.25, 8.79], [-6.26, 5.96, 9.46], [-6.26, 8.54, 9.45], [-6.26, 0.8, 9.45], [-6.26, 3.35, 9.44], [-8.35, 5.95, 10.95], [-8.35, 8.54, 10.96], [-8.35, 0.79, 10.96], [-8.35, 3.37, 10.95], [-6.26, 2.1, 11.65], [-6.26, 4.68, 11.65], [-6.26, 7.27, 11.65], [-6.26, 9.84, 11.66], [-8.35, 2.05, 13.14], [-8.35, 4.62, 13.15], [-8.35, 7.2, 13.15], [-8.35, 9.79, 13.16], [-6.26, 8.52, 13.84], [-6.26, 0.75, 13.82], [-6.26, 3.35, 13.84], [-6.26, 5.95, 13.83], [-8.35, 8.51, 15.33], [-8.36, 0.75, 15.33], [-8.35, 3.35, 15.35], [-8.37, 5.92, 15.35], [-6.26, 4.67, 15.94], [-6.25, 7.23, 16.02], [-6.26, 9.81, 16.02], [-6.26, 2.01, 15.95], [-8.35, 4.64, 17.55], [-8.35, 7.22, 17.55], [-8.36, 9.81, 17.56], [-8.35, 2.04, 17.52], [-6.27, 0.77, 18.12], [-6.23, 3.33, 17.96], [-6.26, 5.93, 18.08], [-6.26, 8.52, 18.11], [-4.18, 3.38, 6.63], [-4.18, 5.96, 6.65], [-4.18, 8.54, 6.59], [-4.18, 0.77, 6.67], [-2.09, 9.83, 7.21], [-2.09, 2.07, 7.12], [-2.09, 4.67, 7.23], [-2.09, 7.24, 7.21], [-4.18, 9.83, 8.79], [-4.18, 2.07, 8.79], [-4.18, 4.67, 8.75], [-4.18, 7.25, 8.79], [-2.09, 5.96, 9.46], [-2.09, 8.54, 9.45], [-2.09, 0.8, 9.45], [-2.09, 3.35, 9.44], [-4.18, 5.95, 10.95], [-4.17, 8.54, 10.96], [-4.18, 0.79, 10.96], [-4.18, 3.37, 10.95], [-2.09, 2.1, 11.65], [-2.09, 4.68, 11.65], [-2.09, 7.27, 11.65], [-2.09, 9.84, 11.66], [-4.18, 2.05, 13.14], [-4.18, 4.62, 13.15], [-4.18, 7.2, 13.15], [-4.18, 9.79, 13.16], [-2.08, 8.52, 13.88], [-2.08, 0.77, 13.88], [-2.08, 3.36, 13.91], [-2.07, 5.93, 13.9], [-4.15, 8.53, 15.35], [-4.16, 0.72, 15.34], [-4.16, 3.34, 15.36], [-4.15, 5.93, 15.34], [-2.07, 4.65, 16.12], [-2.08, 7.21, 16.14], [-2.09, 9.82, 16.09], [-2.07, 2.05, 16.11], [-4.19, 4.68, 17.53], [-4.16, 7.24, 17.59], [-4.15, 9.79, 17.67], [-4.18, 1.99, 17.52], [-2.07, 0.75, 18.24], [-2.26, 3.34, 18.28], [-2.16, 5.95, 18.32], [-2.04, 8.53, 18.26], [-0.0, 3.38, 6.63], [-0.0, 5.96, 6.65], [-0.0, 8.54, 6.59], [-0.0, 0.77, 6.67], [-10.44, 9.83, 7.21], [-10.44, 2.07, 7.12], [-10.44, 4.67, 7.23], [-10.44, 7.24, 7.21], [-12.53, 9.83, 8.79], [-0.0, 2.07, 8.79], [-0.0, 4.67, 8.75], [-0.0, 7.25, 8.79], [-10.44, 5.96, 9.46], [-10.44, 8.54, 9.45], [-10.44, 0.8, 9.45], [-10.44, 3.35, 9.44], [-12.53, 5.95, 10.95], [-12.52, 8.54, 10.96], [-0.0, 0.79, 10.96], [-0.0, 3.37, 10.95], [-10.44, 2.1, 11.65], [-10.44, 4.68, 11.65], [-10.44, 7.27, 11.65], [-10.44, 9.84, 11.66], [0.0, 2.05, 13.14], [0.0, 4.62, 13.15], [0.0, 7.2, 13.15], [0.0, 9.79, 13.16], [-10.45, 8.51, 13.88], [-10.44, 0.78, 13.88], [-10.45, 3.37, 13.92], [-10.45, 5.92, 13.92], [-0.01, 8.5, 15.37], [-0.0, 0.78, 15.38], [-0.0, 3.36, 15.42], [-0.0, 5.89, 15.4], [-10.45, 4.64, 16.16], [-10.45, 7.22, 16.14], [-10.42, 9.82, 16.04], [-10.44, 2.04, 16.13], [-12.51, 4.63, 17.74], [-12.51, 7.18, 17.61], [-12.49, 9.83, 17.53], [-12.5, 2.1, 17.68], [-10.4, 0.73, 18.26], [-10.32, 3.34, 18.39], [-10.36, 5.96, 18.35], [-10.44, 8.53, 18.25], [-10.25, 1.42, 31.9], [-7.14, 3.14, 31.29], [-9.6, 3.15, 29.91], [-11.84, 1.42, 29.7], [-8.05, 1.43, 28.33], [-11.19, 3.15, 27.71], [-7.71, 3.16, 24.53], [-10.79, 1.41, 24.01], [-8.31, 1.3, 22.64], [-6.06, 3.27, 22.41], [-9.87, 3.16, 21.15], [-6.63, 1.37, 20.58], [-3.99, 1.42, 31.9], [-0.87, 3.14, 31.29], [-3.34, 3.15, 29.91], [-5.57, 1.42, 29.7], [-1.78, 1.43, 28.33], [-4.93, 3.15, 27.71], [-1.39, 3.15, 24.64], [-4.54, 1.46, 24.01], [-2.04, 1.43, 22.66], [-12.33, 3.17, 22.44], [-3.55, 3.18, 21.1], [-0.45, 1.41, 20.46], [-10.25, 8.32, 31.9], [-7.14, 10.04, 31.29], [-9.6, 10.04, 29.91], [-11.84, 8.32, 29.7], [-8.05, 8.32, 28.33], [-11.19, 10.04, 27.71], [-7.71, 10.0, 24.68], [-10.79, 8.32, 24.01], [-8.33, 8.31, 22.63], [-6.05, 9.94, 22.54], [-9.91, 10.05, 21.04], [-6.66, 8.32, 20.54], [-3.99, 8.32, 31.9], [-0.87, 10.04, 31.29], [-3.34, 10.04, 29.91], [-5.57, 8.32, 29.7], [-1.78, 8.32, 28.33], [-4.93, 10.04, 27.71], [-1.43, 10.04, 24.65], [-4.48, 8.28, 24.11], [-2.04, 8.3, 22.65], [-12.36, 10.02, 22.45], [-3.61, 10.03, 21.14], [-0.45, 8.32, 20.44], [-10.25, 4.87, 31.9], [-7.14, 6.59, 31.29], [-9.6, 6.59, 29.91], [-11.84, 4.87, 29.7], [-8.05, 4.88, 28.33], [-11.19, 6.59, 27.71], [-7.69, 6.61, 24.64], [-10.77, 4.9, 24.01], [-8.31, 5.0, 22.6], [-6.04, 6.6, 22.47], [-9.91, 6.6, 20.99], [-6.73, 4.96, 20.43], [-3.99, 4.87, 31.9], [-0.87, 6.59, 31.29], [-3.34, 6.59, 29.91], [-5.57, 4.87, 29.7], [-1.78, 4.88, 28.33], [-4.93, 6.59, 27.71], [-1.39, 6.6, 24.65], [-4.49, 4.88, 24.04], [-2.01, 4.9, 22.65], [-12.33, 6.61, 22.43], [-3.57, 6.59, 21.06], [-0.43, 4.9, 20.43]], "largest_force_eV_per_A": 0.078}, "notes_on_the_results": {"warnings": ["WTe₂ has few states at its Fermi level, which its faces, strain or doping can therefore move, and it's calculated without spin–orbit coupling."]}, "run_times": ["structure search with the learned potential PET-MAD and D3 (216 atoms): 320 s on 16 vCPUs (Intel Xeon).", "r²SCAN+rVV10 relaxation of a slab in our DFT code, 3 runs (72 to 216 atoms): 61 to 1,442 s each on 16 vCPUs (AMD EPYC, Intel Xeon).", "r²SCAN+rVV10 single point of a slab in our DFT code (216 atoms): 1,204 s on 60 vCPUs (Intel Xeon).", "r²SCAN+rVV10 single point of a slab in our DFT code, 2 runs (72 to 144 atoms): 179 to 192 s each on 16 vCPUs (AMD EPYC, Intel Xeon)."]}